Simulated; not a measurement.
{"formula": "Ca2Ru2O7", "space_group": "Ima2", "property": "refractive index and optical absorption", "method": {"name": "r²SCAN by independent particles, moved to HSE06's gap, without excitons, local fields, phonons or spin–orbit coupling", "program": "dft", "known_error": "We have no test on magnets, and in our tests on 54 other crystals with direct gaps over 1.2 eV, it missed the refractive index measured below the gap by 3% on average."}, "notes": ["The onsets share the error of HSE06's gap. In our one test on a magnet of a 4d or 5d metal HSE06's gap was about 2 eV wider than the measured one, and in 44 magnetic insulators of 3d metals it missed by 0.7 eV on average.", "The remaining notes are on the crystal's structure and ground state.", "r²SCAN can choose the wrong magnetic order, or give one to a crystal that really has none."], "caution": "Some of these results are doubtful; see the notes after them.", "structure": {"cell": {"a": 10.086, "b": 7.385, "c": 7.158}, "sites": [["Ca", "4a", 0, 0, 0], ["Ca", "4b", 0.25, 0.2317, 0.2524], ["Ru", "4a", 0, 0, 0.5037], ["Ru", "4b", 0.25, 0.7498, 0.7536], ["O", "4b", 0.25, 0.6631, 0.5013], ["O", "8c", 0.0949, 0.229, 0.5], ["O", "8c", 0.1173, 0.57, 0.2031], ["O", "8c", 0.1186, 0.5609, 0.7931]], "relaxed_in": "r²SCAN", "starting_structure": "a guess, made by putting other elements into another crystal's structure, and relaxing or resizing it with learned potentials"}, "values": {"refractive_index_at_long_wavelengths": 2.76, "electronic_permittivity": 7.6, "refractive_index_at_589_nm": 3.43, "refractive_index_at_589_nm_by_polarisation": {"along a": 3.58, "along b": 3.26, "along c": 3.46}, "birefringence_at_long_wavelengths": 0.131, "birefringence_at_589_nm": 0.316, "abbe_number": null, "onset_of_direct_absorption_at_1_per_μm_eV": 1.91, "onset_above_band_gap_eV": 0.2, "onset_of_direct_absorption_at_10_per_μm_eV": 2.27, "direct_absorption_at_589_nm_per_μm": 3.0, "efficiency_of_an_ideal_solar_cell_0.5_μm_thick_by_direct_absorption_percent": 21.7}, "ground_state": {"method": "r²SCAN", "program": "dft", "energy_above_hull_meV_per_atom": 0, "magnetic_order": "antiferromagnetic"}, "notes_on_the_results": {"notes": ["Every transition is moved up by 1.24 eV, which makes the least direct gap 1.74 eV, as in HSE06. The band gap in HSE06 is 1.71 eV, and without phonons nothing is absorbed between the two.", "The transition across r²SCAN's least direct gap is forbidden or nearly so: its Kane energy 2|p|²/m is under 0.01 eV. The first transition at that point whose mean Kane energy is 1 eV or more lies 2.61 eV higher.", "The polarisations' onsets lie close together: their spread, from where one reaches 1 per μm to where all do, is 0.06 eV.", "Up to 9 eV, the mean ε₂, smoothed, has peaks of 12 at 3.0 eV, 7.3 at 3.9 eV and 4.7 at 6.0 eV.", "Light of 589 nm lies above the direct gap, so the index there is the real part of a complex one, which we haven't tested and which can change fast with the wavelength. The mean index rises by 0.5227 from 656 to 486 nm, for an Abbe number of 4.7, which doesn't count, since the crystal absorbs at or near those wavelengths.", "Sunlight (AM1.5G) offers 22.3 mA/cm² above the band gap of 1.71 eV, of which a film 500 nm thick on a mirror, with no reflection at its front, absorbs 16.9. With only the radiative loss of a perfect absorber with that gap, a film's efficiency would be 21.7%. That is as uncertain as the absorption near the edge.", "The shift exceeds the gap that it corrects, so the strength of the absorption near the edge is uncertain. Where that absorption is strong, the index is uncertain too, even at long wavelengths. In a magnet one shift for all transitions is crude, and those within an ion's own shell, which colour many such crystals, are missing.", "HSE06 can hold up moments and open a false gap in a compound of a 4d or 5d metal that is really a metal, as many ruthenates and molybdates are.", "The remaining notes are on the crystal's structure and ground state.", "The crystal's relaxation began in space group Imma with 22 atoms in the primitive cell, and didn't keep that symmetry.", "Without a U, the gap in r²SCAN of a compound with moments on an open d shell can be several times too narrow.", "The ground state leaves out spin–orbit coupling, which is strong on Ru, and can change or remove the moments, and with them the order and any gap."]}, "run_times": {"this_property": ["HSE06 single point with band energies (44 atoms, 18 k-points, bands at 6 k-points, spin-polarised): 10 min on 32 vCPUs (AMD EPYC).", "r²SCAN single point with independent-particle optics, 2 runs (44 atoms, 96 k-points, spin-polarised): 3.4 min (1 k-point for the optics, 130 empty bands) and 52 min (200 empty bands) on 16 vCPUs (AMD EPYC).", "Together these used 20 vCPU-hours."]}}